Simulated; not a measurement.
{"formula": "C15H10N2S", "space_group": "P-1", "property": "relaxed structure and formation energy", "method": {"name": "r²SCAN+rVV10", "program": "dft", "known_error": "On molecular and organic crystals with hydrogen in our tests, none with a Hubbard U, it put 14 formation energies 0.1 eV per atom below their measured enthalpies, and made volumes 5% too small, on average. Its competing phases and elements may have used any of our builds. Put on one zero, their energies agreed within 0.13 meV per atom in nine of ten, but about one magnetic run in fifty ended in another state."}, "notes": ["The hull is built from a list of measured and predicted phases of these elements, in the same method. Most of those were relaxed by a learned potential and then loosely by DFT, which in a few left the potential's cell as it was.", "The formation energy leaves out zero-point energy, which matters with so much hydrogen, and in our tests those of compounds rich in N–H bonds lay 0.06 to 0.19 eV per atom below their measured enthalpies.", "The cohesive energy is relative to free atoms, and not to free molecules.", "An organic compound can lie far above the hull and still keep, since its bonds change only over high barriers.", "The groups are judged by their atoms' distances, and leave out bonds to metals.", "A label such as C1 counts that element's sites, in the structure's order.", "The formation energy is relative to graphite, H₂ molecules, N₂ molecules and orthorhombic S₈.", "Our list of phases has no other structure of this formula, so none was compared.", "In a crystal of molecules, the gap in r²SCAN+rVV10 was typically 35 to 45% narrower than by G₀W₀ in our tests."], "structure": {"cell": {"a": 3.755, "b": 12.074, "c": 13.315, "alpha": 74, "beta": 83.77, "gamma": 84.54}, "sites": [["C", "2i", -0.0037, 0.3084, 0.2067], ["C", "2i", 0.008, 0.1534, 0.124], ["C", "2i", 0.0722, 0.192, 0.2104], ["C", "2i", 0.1272, 0.7727, 0.9652], ["C", "2i", 0.1353, 0.6172, 0.8826], ["C", "2i", 0.197, 0.6568, 0.9678], ["C", "2i", 0.2121, 0.0999, 0.2931], ["C", "2i", 0.2466, 0.9929, 0.2706], ["C", "2i", 0.2763, 0.6871, 0.3986], ["C", "2i", 0.3152, 0.5775, 0.383], ["C", "2i", 0.3053, 0.118, 0.3859], ["C", "2i", 0.3829, 0.7818, 0.3171], ["C", "2i", 0.4296, 0.3452, 0.7929], ["C", "2i", 0.4602, 0.5607, 0.2873], ["C", "2i", 0.4666, 0.2349, 0.7785], ["H", "2i", 0.0424, 0.3394, 0.273], ["H", "2i", 0.1781, 0.8039, 0.0309], ["H", "2i", 0.1915, 0.5265, 0.8867], ["H", "2i", 0.1599, 0.7012, 0.4726], ["H", "2i", 0.2328, 0.504, 0.4461], ["H", "2i", 0.3021, 0.5969, 0.0364], ["H", "2i", 0.306, 0.3561, 0.8672], ["H", "2i", 0.3666, 0.163, 0.8402], ["H", "2i", 0.3876, 0.891, 0.4113], ["H", "2i", 0.4895, 0.4747, 0.2758], ["N", "2i", 0.3455, 0.8912, 0.3364], ["N", "2i", 0.3846, 0.1377, 0.4608], ["S", "2i", 0.1223, 0.0058, 0.1449]], "relaxed_in": "r²SCAN+rVV10", "before_relaxation": {"source": "a measured one from the Crystallography Open Database", "space_group": "P-1", "cell": {"a": 3.905, "b": 12.317, "c": 13.486, "alpha": 74.77, "beta": 83.57, "gamma": 81.48}, "sites": [["C", "2i", 0.0145, 0.3067, 0.2004], ["C", "2i", 0.0199, 0.1503, 0.1255], ["C", "2i", 0.0878, 0.192, 0.2068], ["C", "2i", 0.1185, 0.7778, 0.9629], ["C", "2i", 0.121, 0.6227, 0.8868], ["C", "2i", 0.1876, 0.6639, 0.9676], ["C", "2i", 0.2304, 0.1015, 0.2889], ["C", "2i", 0.2613, 0.9967, 0.2698], ["C", "2i", 0.2755, 0.7007, 0.3964], ["C", "2i", 0.3076, 0.5924, 0.3824], ["C", "2i", 0.323, 0.1207, 0.381], ["C", "2i", 0.3939, 0.7871, 0.3181], ["C", "2i", 0.4277, 0.3444, 0.7855], ["C", "2i", 0.4528, 0.5701, 0.2917], ["C", "2i", 0.4547, 0.2361, 0.7725], ["H", "2i", 0.0563, 0.3357, 0.2544], ["H", "2i", 0.1628, 0.8061, 0.0171], ["H", "2i", 0.1692, 0.5454, 0.8915], ["H", "2i", 0.1749, 0.7154, 0.4581], ["H", "2i", 0.2297, 0.534, 0.4352], ["H", "2i", 0.2799, 0.6142, 0.0257], ["H", "2i", 0.3277, 0.3595, 0.8472], ["H", "2i", 0.3705, 0.1786, 0.825], ["H", "2i", 0.4, 0.897, 0.401], ["H", "2i", 0.4703, 0.4972, 0.2825], ["N", "2i", 0.37, 0.8964, 0.3351], ["N", "2i", 0.4008, 0.1378, 0.4542], ["S", "2i", 0.1292, 0.0045, 0.1483]]}}, "values": {"formation_energy_eV_per_atom": 0.056, "energy_above_hull_meV_per_atom": 227, "cohesive_energy_eV_per_atom": 5.36, "band_gap_eV": 2.73, "gap_is_direct": false, "least_direct_gap_eV": 2.87, "density_g_per_cm3": 1.44, "volume_Å3_per_atom": 10.28, "magnetic_order": "none", "covalent_groups_of_non_metals_per_formula_unit": {"C15H10N2S": 1}, "dimensions_of_bonding": 0, "is_polar": false, "nearest_neighbours_Å": {"H–N": 1.03, "C–H": 1.08, "C–N": 1.16, "C–C": 1.39, "C–S": 1.74}, "neighbours": {"C1, C4, C5, C6, C9, C10, C13, C14 and C15": "1 H at 1.08 Å and 2 C at 1.39 to 1.40 Å (C–C–C 118 to 121°)", "C2": "2 C at 1.39 and 1.41 Å (122° apart) and 1 S at 1.74 Å", "C3 and C7": "3 C at 1.40 to 1.44 Å", "C8": "1 N at 1.34 Å, 1 C at 1.40 Å (N–C–C 126°) and 1 S at 1.75 Å", "C11": "1 N at 1.16 Å and 1 C at 1.40 Å (N–C–C 177°)", "C12": "2 C at 1.39 and 1.40 Å and 1 N at 1.41 Å", "H1, H2, H3, H4, H5, H6, H7, H8 and H10": "1 C at 1.08 Å", "H9": "1 N at 1.03 Å, facing 1 N at 1.92 Å (N–H···N 160°)", "N1": "1 H at 1.03 Å and 2 C at 1.34 and 1.41 Å (C–N–C 128°)", "N2": "1 C at 1.16 Å", "S": "2 C at 1.74 and 1.75 Å (92° apart)"}, "lowest_mixture_of_other_formulas": [{"formula": "C", "share_of_atoms": 0.518}, {"formula": "(NH4)2S", "space_group": "Fm-3m", "share_of_atoms": 0.393, "formation_energy_eV_per_atom": -0.377, "structure_is_from": "OQMD"}, {"formula": "CH4", "space_group": "I-43m", "share_of_atoms": 0.089, "formation_energy_eV_per_atom": -0.258, "structure_is_from": "the Materials Project"}], "energy_above_that_mixture_meV_per_atom": 227}, "measured": ["Measured at an unlisted temperature: a = 3.905 Å, b = 12.317 Å, c = 13.486 Å, α = 74.77°, β = 83.57° and γ = 81.48° (Janni et al., Chem. Commun., 2017; COD 7120373). The relaxed volume is 6.8% smaller. In the measured cell, the relaxed fractional coordinates put every atom but H within 0.18 Å of its measured place, and every H within 0.36 Å. A measured place of H is often rough, above all where it was found with X-rays, which hardly see H and put it too near the atom that it is bonded to. One C atom's nearest C in the measured crystal lies at 1.37 Å, and in the relaxed one those two lie 1.40 Å apart. Either the calculation or the measurement may be at fault, since published coordinates are often much less sure than the cell."], "notes_on_the_results": {"notes": ["DFT reaches this structure both by itself and after a learned potential has taken the relaxation's first steps. No distortion of lower symmetry was looked for, except any that an order of spins or orbitals brings, so the crystal may be unstable against one.", "Its volume ends 7% smaller than in the measured structure from which it began. The calculation leaves out thermal and zero-point expansion.", "The strongest bonds, judged by their lengths, form separate C₁₅H₁₀N₂S groups, and the shortest contact between those is H–N at 1.92 Å. Between atoms other than H it is N–N at 2.91 Å.", "No moments survive from a start with parallel spins.", "The band gap is indirect, from the zone-boundary point k = (0, 0, 0.5) to the zone-boundary point k = (0.5, 0, 0). The least direct gap lies at the zone-boundary point k = (0.5, 0, 0). Here k is in the reciprocal axes of the conventional cell."]}, "run_times": {"relaxation_and_ground_state": ["The learned potential PET-MAD, first guess at the structure, which DFT may not use (56 atoms): 42 s on 4 vCPUs (AMD EPYC).", "r²SCAN+rVV10 single point, 2 runs (56 atoms, spin-polarised): 8 s (20 k-points) and 11 s (16 k-points) on 16 vCPUs (AMD EPYC).", "r²SCAN+rVV10 relaxation, 4 runs (56 atoms): from 10 s (20 k-points, 2 steps) to 26 s (16 k-points, 15 steps) on 16 vCPUs (AMD EPYC), summing to 71 s.", "r²SCAN+rVV10 single point with band energies, 2 runs (56 atoms, 20 k-points): 15 s (bands at 45 k-points) and 27 s (bands at 104 k-points) on 16 vCPUs (AMD EPYC).", "Together these used 38 vCPU-minutes."]}}